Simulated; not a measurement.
{"formula": "MgFeSnO4", "space_group": "Imma", "property": "effective masses", "method": {"name": "r²SCAN+U without spin–orbit coupling or phonons, as the bare bands' conductivity masses, averaged over each edge's carriers at 300 K", "program": "The DFT code and BoltzTraP2 26.3.1"}, "notes": ["A carrier's mass is the harmonic mean over directions.", "The distance to the next band is the least at one k-point, among the states within 0.1 eV of the edge.", "The moments are held in their order, which a real crystal may have lost at 300 K. Another order, even of nearly the same energy, can halve or double a heavy mass.", "Values are capped at 50 mₑ. A heavier mass is only rough, and the interpolation's noise can make it far too light.", "These masses can depend strongly on the U, and with the same U two codes differed by a quarter in one of our tests. Real carriers in such a crystal may hop as small polarons, which are left out.", "The remaining notes are on the crystal's structure and ground state.", "In our tests on oxides, the gap in r²SCAN with a U missed measured ones by 0.5 eV on average, and was about as often too wide as too narrow.", "r²SCAN+U can choose the wrong magnetic order, or give one to a crystal that really has none."], "caution": "Some of these results are doubtful; see the notes after them.", "structure": {"cell": {"a": 6.016, "b": 6.254, "c": 8.827}, "sites": [["Mg", "4e", 0, 0.25, 0.6385], ["Fe", "4c", 0.25, 0.25, 0.25], ["Sn", "4a", 0, 0, 0], ["O", "8h", 0, 0.011, 0.2311], ["O", "8i", 0.2334, 0.25, 0.9997]], "relaxed_in": "r²SCAN+U (U = 2.5 eV on Fe)", "starting_structure": "a calculated one from the Alexandria database"}, "values": {"electron_mass_mₑ": 0.36, "electron_masses_by_direction_mₑ": {"along b": 0.34, "along c": 0.36, "along a": 0.39}, "electron_density_of_states_mass_mₑ": 0.36, "effective_density_of_conduction_states_at_300_K_per_cm3": 5.4e+18, "distance_to_the_next_conduction_band_of_its_spin_eV": 1.95, "hole_mass_mₑ": 16, "hole_masses_by_direction_mₑ": {"along c": 7.1, "along b": 20, "along a": "over 50"}, "hole_density_of_states_mass_mₑ": 17, "effective_density_of_valence_states_at_300_K_per_cm3": 1.7e+21, "distance_to_the_next_valence_band_of_its_spin_eV": 0.0}, "ground_state": {"method": "r²SCAN+U", "program": "dft", "energy_above_hull_meV_per_atom": 20, "magnetic_order": "antiferromagnetic"}, "notes_on_the_results": {"notes": ["Holes: 7.10 mₑ along c, 20.2 along b and over 1400 along a, with a harmonic mean of 15.7. Their density-of-states mass, with all bands and valleys, is 16.6 mₑ. At the edge's own wavevector, the next band of its spin lies 0.19 eV lower. Among the states within 0.1 eV of the edge, that vertical distance falls to zero.", "The magnetic cell is twice as large as the crystal's primitive cell. That folds the bands, so the next band can be the same one, brought from another wavevector.", "The remaining notes are on the crystal's structure and ground state.", "The lowest calculated mixture of competing phases rests on the fitted energy of Fe, with which that metal's compounds are usually off by 0.1 eV for each of its atoms, and seldom by over 0.3. Alloys and other metal-rich compounds of Fe are left out in r²SCAN+U, and one of them might lower the mixture."], "on_the_method": {"known_error": "We have no test on magnets or on bands as narrow as its holes', whose masses depend strongly on the functional and the U, and whose real carriers often hop as small polarons."}}, "run_times": {"this_property": ["r²SCAN+U single point with band energies, 7 runs (28 atoms, 108 k-points, spin-polarised): from 17 s (bands at 1 k-point) to 83 s (bands at 320 k-points) on 16 vCPUs (AMD EPYC), summing to 5.5 min.", "BoltzTraP2, band interpolation and Boltzmann transport (28 atoms, 6 bands, 366 irreducible k-points): 9 s on 4 vCPUs (Intel Xeon).", "Together these used 89 vCPU-minutes."]}}